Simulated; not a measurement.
{"formula": "Mn2AsPO7", "space_group": "Cm", "property": "electric field gradients and quadrupole couplings", "method": {"name": "r²SCAN+U (U = 1.7 eV on Mn)", "program": "dft", "known_error": "In our tests on 74 crystals, none a known magnet or with a U, 83 quadrupole couplings lay typically 10% from the measured ones, but small ones can be far off, and in four salts with nearly degenerate d orbitals Fe's Mössbauer splittings were mostly 1.6 to 3 times too large."}, "notes": ["The gradients are for atoms at rest. Vzz is the tensor's principal value of largest size. A coupling is the size of eQVzz/h, for the isotope's tabulated quadrupole moment Q (Stone, IAEA, INDC(NDS)-0833, 2021). A site's number counts its element's sites in the structure's order.", "The gradients are those of the magnetic state, whose order, uneven filling of the orbitals or slight distortion can give a site a gradient or an asymmetry that the structure's symmetry forbids. Where it makes a site's atoms differ, the largest is given. An NQR line leaves out the hyperfine field of that order, which would split it.", "The remaining notes are on the crystal's structure and ground state.", "In our tests on oxides of divalent Mn or Ni, the gap in r²SCAN with a U was mostly too narrow, by up to 1.8 eV.", "r²SCAN+U can choose the wrong magnetic order, or give one to a crystal that really has none."], "caution": "Some of these results are doubtful; see the notes after them.", "values": {"sites": {"Mn": {"Vzz_1e21_V_per_m2": -3.7, "asymmetry": 0.96, "isotope": "55Mn", "quadrupole_coupling_size_MHz": 29.6, "highest_NQR_line_MHz": 7.87}, "As": {"Vzz_1e21_V_per_m2": 17.9, "asymmetry": 0.06, "Vzz_axis": "towards a neighbouring O", "isotope": "75As", "quadrupole_coupling_size_MHz": 135, "highest_NQR_line_MHz": 67.5}, "P": {"Vzz_1e21_V_per_m2": 5.47, "asymmetry": 0.03}, "O1": {"Vzz_1e21_V_per_m2": 13.9, "asymmetry": 0.39, "isotope": "17O", "quadrupole_coupling_size_MHz": 8.61, "highest_NQR_line_MHz": 2.51}, "O2": {"Vzz_1e21_V_per_m2": 16.2, "asymmetry": 0.01, "isotope": "17O", "quadrupole_coupling_size_MHz": 10.0, "highest_NQR_line_MHz": 3.01}, "O3": {"Vzz_1e21_V_per_m2": 9.36, "asymmetry": 0.28, "isotope": "17O", "quadrupole_coupling_size_MHz": 5.79, "highest_NQR_line_MHz": 1.71}, "O4": {"Vzz_1e21_V_per_m2": 9.22, "asymmetry": 0.55, "isotope": "17O", "quadrupole_coupling_size_MHz": 5.71, "highest_NQR_line_MHz": 1.63}, "O5": {"Vzz_1e21_V_per_m2": 14.0, "asymmetry": 0.31, "isotope": "17O", "quadrupole_coupling_size_MHz": 8.64, "highest_NQR_line_MHz": 2.54}}}, "structure": {"cell": {"a": 6.672, "b": 8.681, "c": 4.696, "beta": 102.37}, "sites": [["Mn", "4b", 0, 0.1928, 0], ["As", "2a", 0.2756, 0, 0.5939], ["P", "2a", 0.7252, 0, 0.4122], ["O", "2a", 0.131, 0, 0.2576], ["O", "2a", 0.5264, 0, 0.5435], ["O", "2a", 0.8972, 0, 0.6876], ["O", "4b", 0.2263, 0.3546, 0.2288], ["O", "4b", 0.265, 0.162, 0.7825]], "relaxed_in": "r²SCAN+U (U = 1.7 eV on Mn)", "starting_structure": "a calculated one from the Open Quantum Materials Database"}, "ground_state": {"method": "r²SCAN+U", "program": "dft", "energy_above_hull_meV_per_atom": 5, "magnetic_order": "antiferromagnetic"}, "notes_on_the_results": {"notes": ["By Löwdin's projections, As's p orbital along the axis of Vzz holds 0.64 electrons, and the two across it 0.66 each on average. These counts move charge from anions to cations, so they compare only between sites with like neighbours, and to about 0.03 electron. In our tests an imbalance of under 0.2 electron followed the gradient poorly.", "Where the asymmetry is near 1, Vzz's sign and axis say little."]}, "run_times": {"this_property": ["r²SCAN+U single point with electric field gradients (22 atoms, 144 k-points, spin-polarised): 16 s on 16 vCPUs (AMD EPYC).", "r²SCAN+U single point (22 atoms, 144 k-points, spin-polarised): 63 s on 16 vCPUs (Intel Xeon).", "Together these used 21 vCPU-minutes."]}}